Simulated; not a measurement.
{"material": "amorphous Hf₀.₉Al₀.₁O₁.₆₇N₀.₁₉ on GaN", "family": "amorphous insulators on GaN and silicon carbide", "design": {"channel": "GaN", "host": "Hf", "guest": "Al", "share": 0.1, "nitrogen": 0.1}, "what": "one cell of amorphous Hf₀.₉Al₀.₁O₁.₆₇N₀.₁₉", "formula": "Al4Hf32N6O61", "method": "Quenched from the melt with the learned potential PET-MAD, which also gave the vibrations, and relaxed with its cell in r²SCAN (our DFT code). The gap with vibrations is from one snapshot, so its difference from the gap at rest is noisy. A gap is at Γ. It passes over one filled level for every 20 anions, and up to as many empty ones that are spread over fewer than ten atoms. The optical permittivity is from r²SCAN in VASP.", "check_against_measurements": {"summary": "Barriers for holes were compared with 18 photoemission values from three groups, mostly of simple oxides on GaN. A change of insulator within one group's values was 0.63 eV off, against 1.03 eV for predicting no change, but among the metal oxides alone it was hardly better than predicting no change. Barriers for electrons failed the same check (1.6 eV off, no better than no change), and oxynitrides, the interface's own dipole and the other properties are unchecked.", "properties": {"barrier for holes": {"bar": "missed, with an error in a change of 0.63 eV, where 0.5 was allowed and predicting no change gives 1.03", "least_change_taken_as_resolved": "0.65 eV"}}, "failed": {"barrier for electrons": "an error in a change of 1.63 eV, against a bar of 0.50 and 1.60 for predicting no change"}}, "known_limit": "Against 12 measured cases on GaN and SiC, ten of this method's conduction edges were within about 0.8 eV, as often high as low. MgO's was about 3 eV too low, and that of an oxide of Al and Ti 1.5 eV too high. So a change in the barrier for electrons between insulators was no better than predicting none.", "caveats": ["By our own rule, a cell is partly crystallised if its cations' strongest Bragg peak is over half a perfect crystal's. Glassy ones have 0.15 to 0.4 of it, and some lie between.", "The hybrid's gaps of these glasses can miss those of real films by about 2 eV either way. Silica's is 9.9 eV against a measured 8.9 (Afanas'ev and Stesmans, 2000), and MgO's barriers on GaN are 2.3 eV for holes and 0.1 for electrons, against a measured 1.2 and 2.8 (Supardan and colleagues, 2019)."], "quench_ps": 13.8, "partly_crystallised": false, "density_g_cm3": 8.217, "optical_permittivity_zz": 4.095, "gap_ev": {"r2scan": 3.992, "hse06": 4.901, "dielectric_dependent_pbe0": 5.591, "dielectric_dependent_pbe0_with_vibrations": 5.495}, "cations": {"Al": {"anions_around": 4.5, "median_bond_angstrom": 1.799}, "Hf": {"anions_around": 6.0, "median_bond_angstrom": 2.102}}, "largest_force_left_ev_angstrom": 0.058, "structure_from_learned_potential": {"lattice_angstrom": [[11.196, 0.0, 0.0], [0.0, 11.196, 0.0], [0.0, 0.0, 11.196]], "sites_fractional": [["O", 0.1132, 0.4898, 0.7012], ["O", 0.6926, 0.4263, 0.7905], ["O", 0.0744, 0.9893, 0.8594], ["Hf", 0.9364, 0.9501, 0.4891], ["O", 0.3779, 0.5404, 0.6101], ["O", 0.5687, 0.6966, 0.2495], ["Hf", 0.719, 0.7342, 0.3593], ["O", 0.617, 0.1668, 0.004], ["O", 0.9934, 0.9902, 0.1571], ["Hf", 0.6988, 0.5255, 0.6195], ["O", 0.6077, 0.4708, 0.3605], ["O", 0.3472, 0.1366, 0.0396], ["O", 0.506, 0.3831, 0.9191], ["Al", 0.1413, 0.7487, 0.9166], ["O", 0.3517, 0.7509, 0.1546], ["Hf", 0.4198, 0.3576, 0.6391], ["O", 0.7436, 0.1671, 0.733], ["Hf", 0.6854, 0.9872, 0.0073], ["O", 0.1452, 0.4635, 0.2696], ["Hf", 0.4815, 0.8703, 0.2436], ["Hf", 0.3381, 0.322, 0.9827], ["Hf", 0.057, 0.3847, 0.1321], ["Hf", 0.6022, 0.0745, 0.6567], ["N", 0.3907, 0.3353, 0.1755], ["O", 0.6725, 0.2668, 0.3093], ["Hf", 0.9591, 0.9188, 0.0055], ["O", 0.3693, 0.7478, 0.7111], ["O", 0.3609, 0.8802, 0.9584], ["O", 0.4295, 0.847, 0.4219], ["O", 0.3104, 0.4153, 0.7958], ["Hf", 0.9869, 0.475, 0.563], ["O", 0.2554, 0.2043, 0.3521], ["Hf", 0.3054, 0.3747, 0.3222], ["O", 0.4677, 0.5726, 0.0428], ["Hf", 0.248, 0.0236, 0.9363], ["N", 0.2973, 0.9613, 0.25], ["O", 0.2641, 0.0207, 0.5433], ["Hf", 0.8675, 0.4401, 0.8657], ["Al", 0.3937, 0.7154, 0.0054], ["O", 0.6081, 0.9823, 0.8403], ["Al", 0.5838, 0.3195, 0.4339], ["Hf", 0.7797, 0.4469, 0.2984], ["Hf", 0.4651, 0.8733, 0.8074], ["Hf", 0.1525, 0.1716, 0.5043], ["O", 0.0584, 0.594, 0.4651], ["Hf", 0.9593, 0.1335, 0.2478], ["N", 0.5015, 0.2055, 0.7237], ["O", 0.8448, 0.0784, 0.395], ["Hf", 0.192, 0.6261, 0.3618], ["Hf", 0.2594, 0.596, 0.7377], ["Hf", 0.4592, 0.726, 0.5596], ["Hf", 0.1556, 0.9469, 0.6873], ["O", 0.0973, 0.2156, 0.1624], ["O", 0.1452, 0.777, 0.286], ["O", 0.8165, 0.6184, 0.2401], ["O", 0.8626, 0.8081, 0.4246], ["O", 0.6638, 0.4402, 0.143], ["O", 0.868, 0.5272, 0.6971], ["O", 0.6521, 0.8974, 0.3333], ["O", 0.1869, 0.4021, 0.0117], ["O", 0.7676, 0.0944, 0.1697], ["N", 0.8864, 0.3209, 0.2106], ["O", 0.2265, 0.2051, 0.8764], ["O", 0.3105, 0.9875, 0.7744], ["O", 0.5767, 0.6101, 0.7185], ["O", 0.8223, 0.4796, 0.4723], ["Hf", 0.7242, 0.268, 0.1166], ["O", 0.1555, 0.8708, 0.0289], ["O", 0.1425, 0.7659, 0.7617], ["O", 0.3605, 0.55, 0.3245], ["O", 0.0934, 0.8725, 0.5337], ["O", 0.2604, 0.282, 0.6083], ["O", 0.6369, 0.6725, 0.5066], ["O", 0.5192, 0.7299, 0.904], ["O", 0.5291, 0.8987, 0.6342], ["O", 0.2656, 0.651, 0.9222], ["O", 0.9703, 0.3014, 0.7962], ["O", 0.603, 0.3839, 0.5796], ["O", 0.0455, 0.3203, 0.5064], ["O", 0.4276, 0.3302, 0.4526], ["O", 0.7888, 0.3078, 0.9547], ["Hf", 0.6261, 0.2619, 0.8484], ["Hf", 0.1511, 0.3037, 0.7514], ["O", 0.0622, 0.0614, 0.3884], ["O", 0.8565, 0.0449, 0.9247], ["O", 0.9969, 0.7299, 0.9748], ["N", 0.7994, 0.8382, 0.0509], ["Hf", 0.5819, 0.5557, 0.8916], ["O", 0.5075, 0.0705, 0.2672], ["Hf", 0.6756, 0.079, 0.3372], ["Hf", 0.9162, 0.1107, 0.7659], ["Hf", 0.5103, 0.5294, 0.2126], ["Al", 0.2245, 0.8442, 0.1678], ["N", 0.0776, 0.1223, 0.6666], ["O", 0.9507, 0.4939, 0.0188], ["O", 0.8739, 0.9793, 0.6515], ["O", 0.5547, 0.9146, 0.0918], ["Hf", 0.2495, 0.8939, 0.4224], ["O", 0.6102, 0.1487, 0.493], ["O", 0.751, 0.5888, 0.9379], ["Hf", 0.8498, 0.6674, 0.0604], ["Hf", 0.3538, 0.1329, 0.2176], ["O", 0.2756, 0.7177, 0.4905]]}, "structure_after_r2scan": {"lattice_angstrom": [[11.187, 0.182, -0.011], [0.182, 10.923, 0.19], [-0.011, 0.19, 11.384]], "sites_fractional": [["O", 0.1117, 0.5077, 0.7019], ["O", 0.6888, 0.4298, 0.7902], ["O", 0.0699, 0.993, 0.8548], ["Hf", 0.9365, 0.9602, 0.5077], ["O", 0.3806, 0.5456, 0.6153], ["O", 0.5771, 0.6988, 0.2562], ["Hf", 0.7327, 0.733, 0.3662], ["O", 0.6119, 0.1694, 0.0102], ["O", 0.9961, 0.9856, 0.1497], ["Hf", 0.6957, 0.5256, 0.6192], ["O", 0.6074, 0.4692, 0.3593], ["O", 0.3391, 0.1388, 0.0373], ["O", 0.5007, 0.3911, 0.9143], ["Al", 0.1442, 0.7376, 0.9272], ["O", 0.3582, 0.7504, 0.1505], ["Hf", 0.4225, 0.3478, 0.6382], ["O", 0.7498, 0.1889, 0.7396], ["Hf", 0.6816, 0.9844, 0.0095], ["O", 0.1457, 0.4582, 0.2713], ["Hf", 0.4838, 0.8702, 0.2481], ["Hf", 0.3346, 0.3244, 0.978], ["Hf", 0.0605, 0.3812, 0.1354], ["Hf", 0.6343, 0.067, 0.6563], ["N", 0.3926, 0.3325, 0.1732], ["O", 0.6729, 0.2669, 0.3075], ["Hf", 0.9587, 0.9127, 0.0041], ["O", 0.3534, 0.7716, 0.698], ["O", 0.364, 0.8919, 0.9542], ["O", 0.4273, 0.8471, 0.4243], ["O", 0.3052, 0.416, 0.7924], ["Hf", 0.9814, 0.4851, 0.5684], ["O", 0.2531, 0.2044, 0.3556], ["Hf", 0.3132, 0.3741, 0.3191], ["O", 0.4886, 0.5869, 0.042], ["Hf", 0.2392, 0.0307, 0.9311], ["N", 0.295, 0.959, 0.2485], ["O", 0.2625, 0.0106, 0.5445], ["Hf", 0.8641, 0.4366, 0.8657], ["Al", 0.4044, 0.7298, 0.0017], ["O", 0.6097, 0.9875, 0.8428], ["Al", 0.5859, 0.3177, 0.4363], ["Hf", 0.7816, 0.4403, 0.3014], ["Hf", 0.4606, 0.8929, 0.7962], ["Hf", 0.1555, 0.1639, 0.5069], ["O", 0.0517, 0.5931, 0.4576], ["Hf", 0.9623, 0.1239, 0.2465], ["N", 0.5097, 0.2023, 0.7241], ["O", 0.8488, 0.0758, 0.3901], ["Hf", 0.1889, 0.623, 0.3604], ["Hf", 0.2614, 0.6043, 0.7391], ["Hf", 0.4597, 0.7232, 0.5626], ["Hf", 0.1599, 0.9285, 0.6857], ["O", 0.1057, 0.2077, 0.163], ["O", 0.1438, 0.7762, 0.2795], ["O", 0.8252, 0.6155, 0.2445], ["O", 0.8595, 0.8128, 0.4478], ["O", 0.672, 0.4491, 0.1456], ["O", 0.8635, 0.5324, 0.6977], ["O", 0.6547, 0.8951, 0.3333], ["O", 0.1904, 0.413, 0.0189], ["O", 0.7663, 0.0902, 0.1708], ["N", 0.8899, 0.314, 0.2132], ["O", 0.2135, 0.2149, 0.8749], ["O", 0.3021, 0.0036, 0.7717], ["O", 0.572, 0.6206, 0.71], ["O", 0.822, 0.4769, 0.4743], ["Hf", 0.7205, 0.2691, 0.1168], ["O", 0.1582, 0.8662, 0.0255], ["O", 0.1333, 0.7585, 0.7739], ["O", 0.3612, 0.5512, 0.3192], ["O", 0.0922, 0.8572, 0.5366], ["O", 0.266, 0.2603, 0.6187], ["O", 0.6374, 0.6717, 0.5036], ["O", 0.5163, 0.7406, 0.887], ["O", 0.5427, 0.9043, 0.6354], ["O", 0.2808, 0.6523, 0.9203], ["O", 0.9732, 0.2958, 0.7934], ["O", 0.6025, 0.3848, 0.5776], ["O", 0.0561, 0.3213, 0.5535], ["O", 0.4283, 0.3259, 0.456], ["O", 0.7873, 0.3055, 0.9584], ["Hf", 0.622, 0.2603, 0.85], ["Hf", 0.1521, 0.3215, 0.7416], ["O", 0.0695, 0.054, 0.3882], ["O", 0.8501, 0.0379, 0.9194], ["O", 0.0014, 0.7187, 0.9871], ["N", 0.8014, 0.8333, 0.0532], ["Hf", 0.5826, 0.5635, 0.8853], ["O", 0.505, 0.0711, 0.266], ["Hf", 0.6756, 0.0769, 0.3365], ["Hf", 0.9135, 0.1096, 0.7637], ["Hf", 0.5136, 0.5403, 0.213], ["Al", 0.2271, 0.8434, 0.1648], ["N", 0.0454, 0.0773, 0.6355], ["O", 0.9494, 0.4829, 0.0151], ["O", 0.8202, 0.9967, 0.6443], ["O", 0.5534, 0.9073, 0.0929], ["Hf", 0.2419, 0.8912, 0.4187], ["O", 0.6206, 0.1485, 0.4932], ["O", 0.7522, 0.5912, 0.9328], ["Hf", 0.8482, 0.6565, 0.0626], ["Hf", 0.3461, 0.1332, 0.2128], ["O", 0.2741, 0.7105, 0.4834]]}, "run_times": ["r²SCAN and HSE06 on the channel's crystal in our DFT code (4 atoms): 11 s on 16 vCPUs (Intel Xeon).", "melt, quench and vibrations of the glass with PET-MAD, 6 runs (103 atoms): 1,560 to 2,195 s each on 4 vCPUs (AMD EPYC).", "r²SCAN relaxation of the glass in our DFT code, 6 runs (103 atoms): 261 to 811 s each on 16 vCPUs (Intel Xeon).", "levels of the glass in our DFT code, once with HSE06 and twice with dielectric-dependent PBE0, 6 runs (103 atoms): 676 to 2,539 s each on 16 vCPUs (Intel Xeon).", "melt and quench of the insulator on the channel with PET-MAD, 10 runs (285 atoms): 1,154 to 3,133 s each on 16 vCPUs (AMD EPYC).", "r²SCAN relaxation of the stack in our DFT code, 10 runs (375 atoms): 382 to 754 s each on 16 vCPUs (Intel Xeon)."]}